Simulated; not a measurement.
{"formula": "NaAlMo2O8", "space_group": "C2/c", "property": "lattice thermal conductivity", "of": {"temperature_K": 600}, "method": {"name": "the phonons' Boltzmann equation with three-phonon, four-phonon and isotope scattering, and wave-like tunnelling between branches, on forces from r²SCAN", "program": "The DFT code, phono3py 4.13 and FourPhonon 1.3, with our own scripts for the force constants", "known_error": "In our tests near 300 K, some in PBEsol, crystals that were too anharmonic for this method or had imaginary modes came out at 0.3 to 4 times the measured value."}, "notes": ["An element's sites are numbered in the order in which the structure lists them.", "Wavevectors q are in the reciprocal axes of the conventional cell.", "The remaining notes are on the crystal's structure and ground state.", "In a wide-gap oxide of Ti, V, Nb, Ta, Mo or W, the gap in r²SCAN is typically 0 to 15% below the measured edge of absorption, by our tests."], "caution": "Some of these results are doubtful; see the notes after them.", "values": {"conductivity_W_per_m_K": null}, "structure": {"cell": {"a": 9.636, "b": 5.238, "c": 13.313, "beta": 90.49}, "sites": [["Na", "4e", 0, 0.0755, 0.25], ["Al", "4a", 0, 0, 0], ["Mo", "8f", 0.1736, 0.4655, 0.6189], ["O", "8f", 0.0731, 0.1769, 0.6126], ["O", "8f", 0.0952, 0.3001, 0.0426], ["O", "8f", 0.1518, 0.0903, 0.4202], ["O", "8f", 0.171, 0.4172, 0.2396]], "relaxed_in": "r²SCAN", "starting_structure": "a measured one from the Crystallography Open Database"}, "ground_state": {"method": "r²SCAN", "program": "dft", "energy_above_hull_meV_per_atom": 0, "magnetic_order": "none"}, "notes_on_the_results": {"notes": ["The conductivity isn't settled, since at 600 K the calculated widths of its phonons are on average 9.6% of their frequencies, and we trust this perturbation theory only up to 8%. Without four-phonon scattering, whose calculated rates are unsure once they are so high, the mean width would be 5.9%. The fitted force constants give no imaginary phonon.", "The solution itself came to 1.29 W/(m K), as a mean over directions. That and the figures below may be far off, and count as no values. In our tests, crystals that were too anharmonic mostly came out at 0.4 to 0.9 times their measured conductivities, but CuI at 4 times. The force constants were fitted to the forces in 70 randomly displaced supercells, with Born charges found by perturbation theory with r²SCAN.", "By direction, the solution came to 1.69 W/(m K) along a, 1.27 along b and 0.93 along c, and its principal values are 0.90, 1.27 and 1.71. The lowest lies 10° from the normal to a and b.", "The heat capacity is 2.66 MJ/(m³ K). In displacements as large as classical thermal motion's, the cubic forces are 20% of the harmonic ones. The strongest bonds set that figure, which says little of a loosely held atom. Over all the modes, most of which carry little heat, the phonons' widths are on average 9.6% of their frequencies, and would be 5.9% without four-phonon scattering. Four-phonon collisions make 34% of the scattering of those that carry the heat.", "Half of the heat is carried by phonons below 75 cm⁻¹, and nine tenths below 428, in a spectrum that reaches 1008 and whose widest gap runs from 558 to 775. Half is carried by free paths of over 1.2 nm, in modes that hold 2.9% of the heat capacity. Half is carried by phonons that are faster than 2.2 km/s, and half by those that live longer than 0.62 ps. These medians follow whichever modes still carry the heat, so more scattering can raise them.", "By frequency, in steps of 100 cm⁻¹ from zero, the shares of the heat are 59, 13, 7, 10, 2, 2, 0, 1 and 4%, with 2% above 900. By branch, counted from the lowest at each wavevector, the first 6 carry 9, 13, 17, 7, 5 and 5%, and the other 66 together 44%.", "These are the 8 modes with the largest shares of the heat on this mesh of 270 wavevectors, each with its number of equivalent wavevectors, its frequency, speed and lifetime, and their joint share: branch 3 at q = (1/5, 0, 0), ×2, 43 cm⁻¹, 5.7 km/s, 4.3 ps, 3.9%; branch 2 at q = (0, 0, 1/3), ×2, 22 cm⁻¹, 2.8 km/s, 10.0 ps, 2.9%; branch 3 at q = (0, 0, 1/3), ×2, 28 cm⁻¹, 3.5 km/s, 5.3 ps, 2.5%; branch 4 at q = (1/5, 0, 1/3), ×2, 47 cm⁻¹, 5.3 km/s, 2.2 ps, 1.7%; branch 3 at q = (1/5, 1/9, −1/3), ×4, 37 cm⁻¹, 2.8 km/s, 4.0 ps, 1.5%; branch 2 at q = (1/5, 1/9, 0), ×4, 28 cm⁻¹, 3.1 km/s, 3.2 ps, 1.5%; branch 2 at q = (0, 1/9, 0), ×2, 23 cm⁻¹, 3.0 km/s, 5.4 ps, 1.3%; branch 3 at q = (0, 1/9, 0), ×2, 29 cm⁻¹, 3.8 km/s, 3.3 ps, 1.3%. The modes nearest Γ also stand for the longer waves that the mesh misses, so their shares, and those of the lowest frequencies, depend on the mesh. The four-phonon rates are sampled at random, so the lifetime and share of a mode that is scattered mostly that way can be far off.", "It would be 30% higher without four-phonon scattering, the same with one isotope of each element, and 1% lower by relaxation times, which treat every collision as resisting the flow. Tunnelling between modes gives 57% of it, or 0.74 W/(m K), which is left out of the shares of the heat above. Our own correction for the longest sound waves, which phono3py's mesh samples poorly, gives 5% of the conductivity. In grains of 100 nm, whose walls scatter every phonon, it is 1.26 W/(m K), or 98% as much. That includes 0.74 W/(m K) of tunnelling, which was calculated again with the walls' scattering added to the modes' widths. Of the heat in those grains, tunnelling aside, half is carried below 80 cm⁻¹ and nine tenths below 442, and the lowest three branches carry 37%. With tunnelling, the conductivity within such a grain is 1.64 W/(m K) along a, 1.26 along b and 0.90 along c. Tunnelling isn't calculated again for the mean values without four-phonon scattering and with one isotope of each element, but is held at 0.74 W/(m K).", "By the fitted force constants, the lowest optical mode at Γ is 42 cm⁻¹, moving the atoms mostly along a, with 56% of its kinetic energy on Mo and 35% on O (12% on O3 and 10% on O2); and the lowest mode of the waves that double the cell, at q = (0, 0, 1/2), is 28 cm⁻¹, moving the atoms mostly along a, with 53% of its kinetic energy on Mo and 36% on O (10% on O3). Under 40 cm⁻¹ the fit can be off by tens of cm⁻¹, and can hide a weak instability. A mode can be low because its atoms are heavy, so these shares needn't show which atom is held most loosely.", "At 600 K its phonons are strongly damped. Heat then also shifts their frequencies, which is left out, and can change the value by a third or more.", "A separate calculation of its harmonic spectrum, by frozen waves, found no imaginary mode at its own wavevectors."]}, "run_times": {"this_property": ["Drawing of randomly displaced supercells: 2 s on 4 vCPUs (AMD EPYC).", "r²SCAN single point, 68 runs: from 6 s (72 atoms, 4 k-points) to 29 s (120 atoms, 2×2×2 k-mesh) on 16 vCPUs, summing to 15 min.", "r²SCAN single point, 6 runs (72 atoms, 3 k-points): 15 to 20 s each on 4 vCPUs (AMD EPYC), summing to 1.8 min.", "r²SCAN DFPT permittivity and Born charges with their ground state (24 atoms, 30 k-points, further k-points of its own for the field's response): 13 s on 16 vCPUs (AMD EPYC).", "phono3py and FourPhonon, phonon Boltzmann transport with three-phonon scattering and randomly sampled four-phonon processes, after a fit of force constants to given forces (24 atoms, 270 three-phonon q-points): 8.8 min on 16 vCPUs (Intel Xeon).", "Together these used 6.5 vCPU-hours."]}}